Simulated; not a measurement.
{"material": "amorphous C₄₈Si₃₉N₁₃ at 2.506 g/cm³", "family": "covalent amorphous films", "design": {"base": "C", "second": "Si", "second_percent": 39, "third": "N", "third_percent": 13, "fourth": null, "fourth_percent": 0, "packing": 90}, "nominal_atomic_percent": {"C": 48.0, "N": 13.0, "Si": 39.0}, "method": "One cell of this glass, which learned potentials quenched from the melt and DFT then relaxed. One cell's values scatter about the glass's. Springs hindered gas molecules from forming while it was hot, and where there is Si they also hinder any O from bonding to C or H. The density is an input. So fast a quench leaves far more dangling bonds than a real film has, and the composition may really crystallise or unmix. VASP then calculated the cells in r²SCAN+rVV10 at one k-point, without spin. A learned potential proposes how the ions follow a strain or a field, and directions in which it slides are pinned. That can leave one cell's modulus a fifth too high. The moduli are Voigt's averages, an upper bound. Neighbours are counted within 0.4 Å of the sum of their covalent radii but not across four-membered rings, and their means are over the atoms other than hydrogen. The mean bond length averages each kind of bond's median, and leaves out bonds to hydrogen. The formation energy is from the elements' crystals and molecules, with no correction. The electrons' responses are plain r²SCAN's. The spectrum is of independent electrons on a finer mesh, with the empty bands raised by HSE06's shift. The index is at 633 nm, from ε∞ in a finite field, with that spectrum's dispersion.", "check_against_measurements": {"summary": "Against measurements on deposited films, at their measured densities, this method's mean error, and its root-mean-square error in a change, were: Young's modulus 15% high and 31% (9 cases, and 4 with no value); index 31% high and 76% (10 cases, and 7 with no value); dielectric constant κ 4% low and 23% (13 cases, and 1 with no value). Over amorphous materials of all sorts, they were 1% high and 2% for 50 bond lengths, and 1% high and 13% for 53 coordination numbers. The index did no better than predicting no change. No formation energy or thermal conductivity was compared.", "properties": {"Young's modulus": {"bar": "missed, with an error in a change of 31%, against a bar of 22% and 143% for predicting no change", "least_change_taken_as_resolved": "37%"}, "dielectric constant κ": {"bar": "missed, with an error in a change of 23%, against a bar of 15% and 40% for predicting no change", "least_change_taken_as_resolved": "27%"}, "mean bond length": {"bar": "missed, with an error in a change of 2.7% among films, against a bar of 2% and 22% for predicting no change", "least_change_taken_as_resolved": "4%"}, "mean coordination number": {"bar": "missed, with an error in a change of 13% (15% among films), against a bar of 10% and 69% for predicting no change", "least_change_taken_as_resolved": "17%"}}, "failed": {"refractive index": "an error in a change of 76%, against a bar of 3.5% and 18% for predicting no change"}}, "atoms_in_the_cell": {"C": 49, "N": 14, "Si": 40}, "density_g_per_cm3": 2.506, "youngs_modulus_gpa": 211.849, "mean_coordination": 3.515, "mean_bond_length_angstrom": 1.811, "formation_energy_ev_per_atom": 0.167, "pressure_gpa": -7.563, "bulk_modulus_gpa": 124.535, "shear_modulus_gpa": 87.075, "failures": [], "structure_from_the_learned_potential": {"cubic_cell_side_angstrom": 10.813, "positions_angstrom": {"C": [[10.81, 8.338, 3.904], [2.448, 6.188, 10.012], [3.702, 8.981, 9.738], [10.598, 3.932, 3.311], [9.145, 8.648, 0.164], [8.829, 9.429, 1.539], [6.915, 2.663, 10.693], [0.926, 8.488, 6.59], [9.531, 3.203, 0.754], [0.959, 9.171, 7.927], [10.617, 0.172, 0.583], [1.746, 7.601, 5.948], [0.668, 2.006, 8.085], [10.488, 2.716, 7.567], [5.649, 3.366, 10.202], [8.795, 7.973, 6.1], [10.068, 5.721, 10.385], [0.591, 4.72, 2.475], [4.012, 8.832, 8.477], [6.994, 6.476, 0.147], [8.369, 3.189, 10.33], [6.295, 9.719, 5.946], [4.955, 3.065, 5.174], [4.103, 7.368, 1.682], [10.151, 0.086, 5.519], [4.319, 8.77, 7.188], [1.56, 8.885, 1.115], [8.504, 9.212, 9.621], [10.34, 4.165, 7.904], [9.144, 0.888, 2.692], [6.893, 10.509, 4.893], [5.528, 4.314, 5.205], [9.815, 0.954, 10.36], [8.228, 2.099, 5.439], [10.524, 5.149, 6.785], [7.566, 3.666, 2.892], [9.421, 2.203, 10.585], [4.681, 1.816, 5.198], [7.69, 8.502, 8.81], [0.617, 8.479, 9.064], [0.729, 5.249, 7.891], [4.844, 1.445, 8.068], [6.531, 6.366, 7.535], [9.525, 10.784, 1.713], [1.493, 5.785, 2.94], [7.938, 5.744, 7.997], [4.851, 3.741, 0.426], [8.49, 5.208, 4.959], [4.956, 9.874, 6.391]], "N": [[1.602, 3.48, 10.765], [3.176, 3.645, 8.71], [6.103, 10.501, 0.671], [4.302, 7.281, 4.636], [3.71, 5.813, 7.039], [3.316, 0.418, 0.87], [4.648, 10.057, 3.157], [5.55, 1.55, 2.528], [8.889, 6.645, 2.265], [1.555, 10.765, 3.251], [5.092, 0.704, 9.275], [6.314, 6.233, 3.015], [2.24, 0.447, 6.226], [2.359, 0.768, 9.239]], "Si": [[4.892, 3.258, 8.453], [7.256, 8.353, 6.928], [8.522, 0.565, 4.46], [3.662, 0.003, 10.006], [7.522, 3.625, 4.821], [6.979, 6.884, 9.229], [3.55, 7.339, 6.222], [6.928, 9.31, 1.587], [5.972, 7.087, 1.528], [7.882, 5.536, 3.21], [2.966, 7.805, 0.206], [8.924, 6.196, 6.507], [9.32, 1.476, 6.741], [3.867, 8.434, 3.314], [10.354, 4.865, 4.912], [0.869, 6.717, 4.428], [6.607, 0.805, 10.149], [10.198, 8.973, 5.604], [0.182, 4.33, 0.625], [4.076, 0.695, 6.541], [4.926, 5.755, 3.93], [1.951, 2.525, 9.313], [8.665, 0.212, 9.068], [6.224, 2.958, 1.705], [2.606, 5.242, 8.26], [4.78, 0.225, 1.721], [8.784, 6.766, 0.494], [1.118, 0.299, 4.9], [9.257, 2.805, 2.543], [0.623, 6.521, 9.345], [1.544, 8.929, 3.017], [5.519, 0.577, 3.995], [0.151, 9.194, 10.758], [3.042, 4.558, 0.254], [5.311, 5.075, 7.017], [9.334, 8.155, 2.898], [1.653, 0.018, 1.429], [3.198, 5.666, 2.294], [1.4, 0.288, 7.848], [8.955, 4.672, 9.138]]}}, "structure_relaxed_by_dft": {"cubic_cell_side_angstrom": 10.813, "positions_angstrom": {"C": [[0.056, 8.351, 3.91], [2.473, 6.183, 10.013], [3.713, 8.961, 9.751], [10.623, 3.898, 3.323], [9.123, 8.647, 0.219], [8.833, 9.427, 1.638], [6.924, 2.662, 10.7], [0.92, 8.499, 6.621], [9.501, 3.224, 0.751], [0.952, 9.176, 7.943], [10.604, 0.165, 0.615], [1.713, 7.589, 5.982], [0.652, 2.026, 8.039], [10.429, 2.718, 7.579], [5.649, 3.359, 10.188], [8.763, 7.957, 5.913], [10.071, 5.738, 10.418], [0.607, 4.715, 2.491], [4.064, 8.857, 8.496], [6.995, 6.416, 0.144], [8.377, 3.21, 10.355], [6.334, 9.724, 5.938], [4.92, 3.089, 5.165], [4.112, 7.355, 1.699], [10.151, 0.107, 5.515], [4.297, 8.865, 7.192], [1.579, 8.873, 1.107], [8.508, 9.222, 9.636], [10.313, 4.165, 7.92], [9.145, 0.916, 2.704], [6.912, 10.518, 4.903], [5.491, 4.331, 5.192], [9.84, 0.96, 10.364], [8.161, 2.048, 5.472], [10.526, 5.118, 6.783], [7.549, 3.656, 2.897], [9.442, 2.214, 10.587], [4.639, 1.834, 5.171], [7.738, 8.478, 8.795], [0.618, 8.489, 9.092], [0.727, 5.241, 7.91], [4.811, 1.414, 8.049], [6.564, 6.385, 7.512], [9.523, 10.796, 1.752], [1.498, 5.793, 2.96], [7.967, 5.776, 7.984], [4.83, 3.73, 0.405], [8.478, 5.17, 4.963], [5.0, 9.921, 6.385]], "N": [[1.594, 3.49, 10.747], [3.187, 3.629, 8.635], [6.122, 10.502, 0.616], [4.3, 7.31, 4.663], [3.738, 5.857, 7.058], [3.328, 0.39, 0.854], [4.696, 10.041, 3.145], [5.563, 1.533, 2.507], [8.885, 6.638, 2.312], [1.562, 10.76, 3.233], [5.058, 0.716, 9.263], [6.308, 6.245, 3.035], [2.222, 0.433, 6.201], [2.333, 0.785, 9.219]], "Si": [[4.903, 3.258, 8.436], [7.279, 8.339, 6.917], [8.543, 0.557, 4.457], [3.613, 10.802, 9.986], [7.51, 3.591, 4.819], [7.005, 6.873, 9.234], [3.522, 7.378, 6.237], [6.962, 9.248, 1.425], [5.972, 7.06, 1.515], [7.869, 5.518, 3.224], [3.003, 7.792, 0.222], [8.95, 6.18, 6.463], [9.267, 1.427, 6.798], [3.895, 8.427, 3.301], [10.362, 4.831, 4.921], [0.836, 6.692, 4.452], [6.622, 0.823, 10.112], [10.222, 8.98, 5.585], [0.171, 4.346, 0.631], [4.016, 0.698, 6.495], [4.902, 5.767, 3.933], [1.934, 2.555, 9.276], [8.697, 0.207, 9.087], [6.218, 2.968, 1.694], [2.611, 5.249, 8.254], [4.81, 0.206, 1.695], [8.787, 6.764, 0.54], [1.109, 0.33, 4.856], [9.261, 2.835, 2.548], [0.629, 6.516, 9.373], [1.568, 8.912, 2.998], [5.525, 0.59, 3.992], [0.134, 9.178, 10.788], [3.038, 4.567, 0.271], [5.328, 5.103, 7.022], [9.301, 8.137, 3.032], [1.661, 0.011, 1.426], [3.186, 5.673, 2.313], [1.369, 0.299, 7.833], [8.952, 4.689, 9.171]]}}, "run_times": ["melt and quenches on learned NEPs in LAMMPS, and an anneal on PET-MAD-S 1.6, 6 runs (97 to 103 atoms): 4,354 to 4,769 s each on 4 vCPUs (AMD EPYC).", "r²SCAN+rVV10 relaxation in VASP, 6 runs (97 to 103 atoms): 324 to 557 s each on 16 vCPUs (AMD EPYC).", "a step, with no result, 4 runs: 40 to 82 s each on 16 vCPUs (AMD EPYC, Intel Xeon).", "r²SCAN+rVV10 elastic constants in VASP, 6 runs (97 to 103 atoms): 621 to 1,167 s each on 16 vCPUs (AMD EPYC).", "HSE06 levels in VASP, 4 runs (97 to 103 atoms): 71 to 502 s each on 16 vCPUs (AMD EPYC).", "r²SCAN optical spectrum in VASP, 4 runs (97 to 103 atoms): 554 to 605 s each on 16 vCPUs (AMD EPYC)."]}